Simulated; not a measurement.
{"material": "amorphous ScTaO₄ on GaN", "family": "amorphous insulators on GaN and silicon carbide", "design": {"channel": "GaN", "host": "Sc", "guest": "Ta", "share": 0.5, "nitrogen": 0}, "what": "one periodic stack of amorphous ScTaO₄ and GaN(0001), with two interfaces", "formula": "Ga120Sc18Ta18H18N120O81", "method": "Quenched from the melt with the learned potential PET-MAD, and partly relaxed in r²SCAN with the channel's inner planes held. The barriers use this stack's line-up, HSE06 edges for the channel, and dielectric-dependent PBE0 edges for the vibrating glass. The channel is two mirrored halves, whose backs are capped with hydrogen and face each other across a gap.", "check_against_measurements": {"summary": "Barriers for holes were compared with 18 photoemission values from three groups, mostly of simple oxides on GaN. A change of insulator within one group's values was 0.63 eV off, against 1.03 eV for predicting no change, but among the metal oxides alone it was hardly better than predicting no change. Barriers for electrons failed the same check (1.6 eV off, no better than no change), and oxynitrides, the interface's own dipole and the other properties are unchecked.", "properties": {"barrier for holes": {"bar": "missed, with an error in a change of 0.63 eV, where 0.5 was allowed and predicting no change gives 1.03", "least_change_taken_as_resolved": "0.65 eV"}}, "failed": {"barrier for electrons": "an error in a change of 1.63 eV, against a bar of 0.50 and 1.60 for predicting no change"}}, "known_limit": "Against 12 measured cases on GaN and SiC, ten of this method's conduction edges were within about 0.8 eV, as often high as low. MgO's was about 3 eV too low, and that of an oxide of Al and Ti 1.5 eV too high. So a change in the barrier for electrons between insulators was no better than predicting none.", "caveats": ["By our own rule, a cell is partly crystallised if its cations' strongest Bragg peak is over half a perfect crystal's. Glassy ones have 0.15 to 0.4 of it, and some lie between.", "The hybrid's gaps of these glasses can miss those of real films by about 2 eV either way. Silica's is 9.9 eV against a measured 8.9 (Afanas'ev and Stesmans, 2000), and MgO's barriers on GaN are 2.3 eV for holes and 0.1 for electrons, against a measured 1.2 and 2.8 (Supardan and colleagues, 2019)."], "against_photoemission": "This very pair wasn't compared. In the check's Ta₂O₅ on GaN, the insulator's conduction edge over the channel's valence edge is 0.78 eV above one group's measured value, and the barrier for holes is 0.44 eV above one group's measured value. This design may miss by another amount.", "quench_ps": 13.8, "partly_crystallised": false, "strongest_bragg_peak_of_the_cations": 0.223, "barriers_ev": {"electrons": 1.579, "holes": 1.007}, "r2scan_gap_at_one_k_point_ev": 2.179, "largest_force_left_ev_angstrom": 0.3, "structure_from_learned_potential": {"lattice_angstrom": [[9.567, 5.524, 0.0], [-9.567, 5.524, 0.0], [0.0, 0.0, 46.403]], "sites_fractional": [["Ga", 0.9969, 0.5062, 0.6046], ["Ga", 0.1656, 0.8367, 0.6052], ["Ga", 0.0018, 0.0071, 0.6041], ["Ga", 0.168, 0.3357, 0.6041], ["Ga", 0.3295, 0.6666, 0.6044], ["Ga", 0.331, 0.1675, 0.6059], ["Ga", 0.4951, 0.5036, 0.6042], ["Ga", 0.6639, 0.8381, 0.6048], ["Ga", 0.4969, 0.0038, 0.6038], ["Ga", 0.6649, 0.3372, 0.6037], ["Ga", 0.8301, 0.6691, 0.6042], ["Ga", 0.8297, 0.1714, 0.6045], ["N", 0.1646, 0.67, 0.5907], ["N", 0.3305, 0.0019, 0.5906], ["N", 0.1673, 0.1698, 0.59], ["N", 0.3301, 0.5026, 0.5896], ["N", 0.4968, 0.8348, 0.5912], ["N", 0.4968, 0.3361, 0.5917], ["N", 0.665, 0.6718, 0.5911], ["N", 0.832, 0.0041, 0.5915], ["N", 0.6639, 0.1704, 0.5902], ["N", 0.8311, 0.5043, 0.59], ["N", 0.9977, 0.8363, 0.5913], ["N", 0.9989, 0.3377, 0.5924], ["Ga", 0.1666, 0.6673, 0.5488], ["Ga", 0.3326, 0.0002, 0.5488], ["Ga", 0.1673, 0.1671, 0.5485], ["Ga", 0.3329, 0.5004, 0.5483], ["Ga", 0.4994, 0.8331, 0.5489], ["Ga", 0.4991, 0.3333, 0.5491], ["Ga", 0.6666, 0.6673, 0.5488], ["Ga", 0.8333, 0.0003, 0.5489], ["Ga", 0.6663, 0.1672, 0.5484], ["Ga", 0.8332, 0.5007, 0.5484], ["Ga", 0.0001, 0.8337, 0.549], ["Ga", 0.0002, 0.3341, 0.5492], ["N", 0.0, 0.5, 0.5349], ["N", 0.1667, 0.8333, 0.5349], ["N", 0.0, 0.0, 0.5349], ["N", 0.1667, 0.3333, 0.5349], ["N", 0.3333, 0.6667, 0.5349], ["N", 0.3333, 0.1667, 0.5349], ["N", 0.5, 0.5, 0.5349], ["N", 0.6667, 0.8333, 0.5349], ["N", 0.5, 0.0, 0.5349], ["N", 0.6667, 0.3333, 0.5349], ["N", 0.8333, 0.6667, 0.5349], ["N", 0.8333, 0.1667, 0.5349], ["Ga", 0.0, 0.5, 0.4927], ["Ga", 0.1667, 0.8333, 0.4927], ["Ga", 0.0, 0.0, 0.4927], ["Ga", 0.1667, 0.3333, 0.4927], ["Ga", 0.3333, 0.6667, 0.4927], ["Ga", 0.3333, 0.1667, 0.4927], ["Ga", 0.5, 0.5, 0.4927], ["Ga", 0.6667, 0.8333, 0.4927], ["Ga", 0.5, 0.0, 0.4927], ["Ga", 0.6667, 0.3333, 0.4927], ["Ga", 0.8333, 0.6667, 0.4927], ["Ga", 0.8333, 0.1667, 0.4927], ["N", 0.1667, 0.6667, 0.4789], ["N", 0.3333, 1.0, 0.4789], ["N", 0.1667, 0.1667, 0.4789], ["N", 0.3333, 0.5, 0.4789], ["N", 0.5, 0.8333, 0.4789], ["N", 0.5, 0.3333, 0.4789], ["N", 0.6667, 0.6667, 0.4789], ["N", 0.8333, 1.0, 0.4789], ["N", 0.6667, 0.1667, 0.4789], ["N", 0.8333, 0.5, 0.4789], ["N", 0.0, 0.8333, 0.4789], ["N", 1.0, 0.3333, 0.4789], ["Ga", 0.1667, 0.6667, 0.4367], ["Ga", 0.3333, 1.0, 0.4367], ["Ga", 0.1667, 0.1667, 0.4367], ["Ga", 0.3333, 0.5, 0.4367], ["Ga", 0.5, 0.8333, 0.4367], ["Ga", 0.5, 0.3333, 0.4367], ["Ga", 0.6667, 0.6667, 0.4367], ["Ga", 0.8333, 1.0, 0.4367], ["Ga", 0.6667, 0.1667, 0.4367], ["Ga", 0.8333, 0.5, 0.4367], ["Ga", 0.0, 0.8333, 0.4367], ["Ga", 1.0, 0.3333, 0.4367], ["N", 0.0, 0.5, 0.4229], ["N", 0.1667, 0.8333, 0.4229], ["N", 0.0, 0.0, 0.4229], ["N", 0.1667, 0.3333, 0.4229], ["N", 0.3333, 0.6667, 0.4229], ["N", 0.3333, 0.1667, 0.4229], ["N", 0.5, 0.5, 0.4229], ["N", 0.6667, 0.8333, 0.4229], ["N", 0.5, 0.0, 0.4229], ["N", 0.6667, 0.3333, 0.4229], ["N", 0.8333, 0.6667, 0.4229], ["N", 0.8333, 0.1667, 0.4229], ["Ga", 0.0, 0.5, 0.3808], ["Ga", 0.1667, 0.8333, 0.3808], ["Ga", 0.0, 0.0, 0.3808], ["Ga", 0.1667, 0.3333, 0.3808], ["Ga", 0.3333, 0.6667, 0.3808], ["Ga", 0.3333, 0.1667, 0.3808], ["Ga", 0.5, 0.5, 0.3808], ["Ga", 0.6667, 0.8333, 0.3808], ["Ga", 0.5, 0.0, 0.3808], ["Ga", 0.6667, 0.3333, 0.3808], ["Ga", 0.8333, 0.6667, 0.3808], ["Ga", 0.8333, 0.1667, 0.3808], ["N", 0.1667, 0.6667, 0.367], ["N", 0.3333, 1.0, 0.367], ["N", 0.1667, 0.1667, 0.367], ["N", 0.3333, 0.5, 0.367], ["N", 0.5, 0.8333, 0.367], ["N", 0.5, 0.3333, 0.367], ["N", 0.6667, 0.6667, 0.367], ["N", 0.8333, 1.0, 0.367], ["N", 0.6667, 0.1667, 0.367], ["N", 0.8333, 0.5, 0.367], ["N", 0.0, 0.8333, 0.367], ["N", 1.0, 0.3333, 0.367], ["H", 0.3333, 1.0, 0.345], ["H", 0.1667, 0.1667, 0.345], ["H", 0.3333, 0.5, 0.345], ["H", 0.5, 0.8333, 0.345], ["H", 0.6667, 0.6667, 0.345], ["H", 0.6667, 0.1667, 0.345], ["H", 0.8333, 0.5, 0.345], ["H", 0.0, 0.8333, 0.345], ["H", 1.0, 0.3333, 0.345], ["Ga", 0.0016, 0.4979, 0.0025], ["Ga", 0.1693, 0.8322, 0.0014], ["Ga", 0.0039, 0.9985, 0.9969], ["Ga", 0.1726, 0.3343, 0.0011], ["Ga", 0.3304, 0.6632, 0.0024], ["Ga", 0.336, 0.1626, 0.9996], ["Ga", 0.4985, 0.5015, 0.0011], ["Ga", 0.6704, 0.8301, 0.9965], ["Ga", 0.5092, 0.9994, 0.9987], ["Ga", 0.6627, 0.3274, 0.003], ["Ga", 0.8316, 0.66, 0.9992], ["Ga", 0.8415, 0.1652, 0.9978], ["N", 0.166, 0.6661, 0.0158], ["N", 0.3412, 0.9989, 0.0136], ["N", 0.1698, 0.1637, 0.0131], ["N", 0.3336, 0.4991, 0.0159], ["N", 0.5037, 0.8309, 0.0122], ["N", 0.4968, 0.3325, 0.0139], ["N", 0.6684, 0.6667, 0.0134], ["N", 0.8362, 0.9958, 0.0122], ["N", 0.6737, 0.164, 0.0138], ["N", 0.8313, 0.4952, 0.0148], ["N", 0.9983, 0.8304, 0.0127], ["N", 0.0033, 0.3304, 0.0138], ["Ga", 0.1666, 0.6668, 0.0569], ["Ga", 0.335, 0.0, 0.0558], ["Ga", 0.1668, 0.1656, 0.0554], ["Ga", 0.3331, 0.4995, 0.0569], ["Ga", 0.5016, 0.8337, 0.0552], ["Ga", 0.4989, 0.3333, 0.0562], ["Ga", 0.6673, 0.6677, 0.0554], ["Ga", 0.8338, 0.999, 0.0546], ["Ga", 0.6681, 0.1656, 0.0558], ["Ga", 0.8331, 0.5002, 0.0564], ["Ga", 0.9992, 0.8334, 0.0552], ["Ga", 0.9999, 0.3321, 0.0559], ["N", 0.0, 0.5, 0.0698], ["N", 0.1667, 0.8333, 0.0698], ["N", 0.0, 0.0, 0.0698], ["N", 0.1667, 0.3333, 0.0698], ["N", 0.3333, 0.6667, 0.0698], ["N", 0.3333, 0.1667, 0.0698], ["N", 0.5, 0.5, 0.0698], ["N", 0.6667, 0.8333, 0.0698], ["N", 0.5, 0.0, 0.0698], ["N", 0.6667, 0.3333, 0.0698], ["N", 0.8333, 0.6667, 0.0698], ["N", 0.8333, 0.1667, 0.0698], ["Ga", 0.0, 0.5, 0.1119], ["Ga", 0.1667, 0.8333, 0.1119], ["Ga", 0.0, 0.0, 0.1119], ["Ga", 0.1667, 0.3333, 0.1119], ["Ga", 0.3333, 0.6667, 0.1119], ["Ga", 0.3333, 0.1667, 0.1119], ["Ga", 0.5, 0.5, 0.1119], ["Ga", 0.6667, 0.8333, 0.1119], ["Ga", 0.5, 0.0, 0.1119], ["Ga", 0.6667, 0.3333, 0.1119], ["Ga", 0.8333, 0.6667, 0.1119], ["Ga", 0.8333, 0.1667, 0.1119], ["N", 0.1667, 0.6667, 0.1257], ["N", 0.3333, 1.0, 0.1257], ["N", 0.1667, 0.1667, 0.1257], ["N", 0.3333, 0.5, 0.1257], ["N", 0.5, 0.8333, 0.1257], ["N", 0.5, 0.3333, 0.1257], ["N", 0.6667, 0.6667, 0.1257], ["N", 0.8333, 1.0, 0.1257], ["N", 0.6667, 0.1667, 0.1257], ["N", 0.8333, 0.5, 0.1257], ["N", 0.0, 0.8333, 0.1257], ["N", 1.0, 0.3333, 0.1257], ["Ga", 0.1667, 0.6667, 0.1679], ["Ga", 0.3333, 1.0, 0.1679], ["Ga", 0.1667, 0.1667, 0.1679], ["Ga", 0.3333, 0.5, 0.1679], ["Ga", 0.5, 0.8333, 0.1679], ["Ga", 0.5, 0.3333, 0.1679], ["Ga", 0.6667, 0.6667, 0.1679], ["Ga", 0.8333, 1.0, 0.1679], ["Ga", 0.6667, 0.1667, 0.1679], ["Ga", 0.8333, 0.5, 0.1679], ["Ga", 0.0, 0.8333, 0.1679], ["Ga", 1.0, 0.3333, 0.1679], ["N", 0.0, 0.5, 0.1817], ["N", 0.1667, 0.8333, 0.1817], ["N", 0.0, 0.0, 0.1817], ["N", 0.1667, 0.3333, 0.1817], ["N", 0.3333, 0.6667, 0.1817], ["N", 0.3333, 0.1667, 0.1817], ["N", 0.5, 0.5, 0.1817], ["N", 0.6667, 0.8333, 0.1817], ["N", 0.5, 0.0, 0.1817], ["N", 0.6667, 0.3333, 0.1817], ["N", 0.8333, 0.6667, 0.1817], ["N", 0.8333, 0.1667, 0.1817], ["Ga", 0.0, 0.5, 0.2239], ["Ga", 0.1667, 0.8333, 0.2239], ["Ga", 0.0, 0.0, 0.2239], ["Ga", 0.1667, 0.3333, 0.2239], ["Ga", 0.3333, 0.6667, 0.2239], ["Ga", 0.3333, 0.1667, 0.2239], ["Ga", 0.5, 0.5, 0.2239], ["Ga", 0.6667, 0.8333, 0.2239], ["Ga", 0.5, 0.0, 0.2239], ["Ga", 0.6667, 0.3333, 0.2239], ["Ga", 0.8333, 0.6667, 0.2239], ["Ga", 0.8333, 0.1667, 0.2239], ["N", 0.1667, 0.6667, 0.2377], ["N", 0.3333, 1.0, 0.2377], ["N", 0.1667, 0.1667, 0.2377], ["N", 0.3333, 0.5, 0.2377], ["N", 0.5, 0.8333, 0.2377], ["N", 0.5, 0.3333, 0.2377], ["N", 0.6667, 0.6667, 0.2377], ["N", 0.8333, 1.0, 0.2377], ["N", 0.6667, 0.1667, 0.2377], ["N", 0.8333, 0.5, 0.2377], ["N", 0.0, 0.8333, 0.2377], ["N", 1.0, 0.3333, 0.2377], ["H", 0.3333, 1.0, 0.2597], ["H", 0.1667, 0.1667, 0.2597], ["H", 0.3333, 0.5, 0.2597], ["H", 0.5, 0.8333, 0.2597], ["H", 0.6667, 0.6667, 0.2597], ["H", 0.6667, 0.1667, 0.2597], ["H", 0.8333, 0.5, 0.2597], ["H", 0.0, 0.8333, 0.2597], ["H", 1.0, 0.3333, 0.2597], ["O", 0.7197, 0.6867, 0.7496], ["Ta", 0.3853, 0.8254, 0.8902], ["O", 0.1153, 0.2501, 0.857], ["O", 0.7974, 0.1609, 0.6439], ["Ta", 0.5051, 0.1509, 0.9362], ["O", 0.4434, 0.1925, 0.7006], ["O", 0.4811, 0.5317, 0.9623], ["Sc", 0.8833, 0.4459, 0.8286], ["O", 0.9819, 0.534, 0.6442], ["O", 0.0252, 0.0233, 0.6438], ["O", 0.0639, 0.3466, 0.7458], ["O", 0.5279, 0.0687, 0.7693], ["Sc", 0.953, 0.2872, 0.7083], ["O", 0.3522, 0.1311, 0.9596], ["Ta", 0.9168, 0.2132, 0.8658], ["O", 0.4421, 0.4611, 0.7385], ["O", 0.5311, 0.004, 0.6954], ["Sc", 0.1258, 0.6658, 0.9387], ["O", 0.9977, 0.7955, 0.8557], ["O", 0.6936, 0.3673, 0.6429], ["O", 0.2977, 0.8528, 0.8], ["O", 0.6794, 0.8312, 0.9555], ["Sc", 0.0596, 0.0912, 0.8296], ["Ta", 0.6694, 0.3489, 0.8822], ["O", 0.7062, 0.4105, 0.8066], ["O", 0.4757, 0.6372, 0.6915], ["O", 0.2032, 0.3874, 0.9085], ["Sc", 0.3642, 0.0202, 0.6752], ["O", 0.7776, 0.0619, 0.6997], ["O", 0.6233, 0.838, 0.7408], ["O", 0.1619, 0.4948, 0.6888], ["Sc", 0.7108, 0.0065, 0.9344], ["O", 0.7877, 0.2086, 0.7458], ["O", 0.3712, 0.4209, 0.849], ["O", 0.4834, 0.2697, 0.908], ["O", 0.1715, 0.9865, 0.8136], ["Ta", 0.321, 0.5042, 0.6709], ["O", 0.8146, 0.7664, 0.9048], ["O", 0.2942, 0.8793, 0.8596], ["O", 0.6586, 0.8559, 0.6465], ["O", 0.5024, 0.0089, 0.6436], ["Sc", 0.0618, 0.1916, 0.933], ["O", 0.4669, 0.5384, 0.9102], ["O", 0.9849, 0.859, 0.7381], ["O", 0.1059, 0.6764, 0.7509], ["O", 0.1606, 0.8326, 0.6451], ["O", 0.8172, 0.8283, 0.6925], ["Sc", 0.3425, 0.3243, 0.8902], ["Sc", 0.8098, 0.4488, 0.9428], ["O", 0.0495, 0.1912, 0.6922], ["Sc", 0.6269, 0.0193, 0.733], ["O", 0.9565, 0.5478, 0.9111], ["O", 0.0869, 0.8026, 0.9094], ["Sc", 0.5196, 0.3981, 0.8177], ["Ta", 0.6645, 0.0148, 0.666], ["O", 0.0334, 0.4179, 0.8553], ["O", 0.8752, 0.3055, 0.7969], ["O", 0.53, 0.5636, 0.7953], ["Ta", 0.8196, 0.4922, 0.6689], ["Ta", 0.8156, 0.8639, 0.7328], ["O", 0.6611, 0.5063, 0.6892], ["Sc", 0.9923, 0.8472, 0.6662], ["Sc", 0.2157, 0.6501, 0.7834], ["O", 0.2899, 0.6719, 0.9147], ["Ta", 0.9093, 0.6799, 0.8915], ["O", 0.0429, 0.0239, 0.9575], ["Sc", 0.1579, 0.667, 0.6696], ["Sc", 0.6873, 0.281, 0.7744], ["O", 0.5569, 0.0239, 0.9581], ["Ta", 0.5177, 0.3711, 0.7144], ["Ta", 0.177, 0.1701, 0.6708], ["O", 0.6902, 0.2385, 0.9143], ["O", 0.3778, 0.6722, 0.7631], ["O", 0.2592, 0.8285, 0.6986], ["O", 0.4195, 0.218, 0.7943], ["O", 0.7707, 0.2653, 0.8596], ["O", 0.3349, 0.6654, 0.861], ["O", 0.4884, 0.54, 0.6425], ["O", 0.1699, 0.8318, 0.9622], ["O", 0.8456, 0.3796, 0.6935], ["Ta", 0.5206, 0.6287, 0.7596], ["O", 0.1988, 0.3305, 0.6431], ["O", 0.7932, 0.6137, 0.9604], ["Ta", 0.9505, 0.2185, 0.7721], ["O", 0.3801, 0.9786, 0.9135], ["O", 0.5299, 0.3104, 0.8559], ["O", 0.2561, 0.9799, 0.7484], ["O", 0.1888, 0.1414, 0.9087], ["O", 0.8708, 0.0671, 0.8407], ["O", 0.2982, 0.6386, 0.6439], ["Ta", 0.1502, 0.8234, 0.8331], ["Ta", 0.1187, 0.809, 0.7262], ["O", 0.3216, 0.1491, 0.6453], ["O", 0.8814, 0.035, 0.7546], ["O", 0.1987, 0.3474, 0.9611], ["O", 0.0728, 0.1912, 0.7957], ["O", 0.633, 0.3024, 0.9636], ["O", 0.5706, 0.9033, 0.8973], ["O", 0.8942, 0.1378, 0.9026], ["O", 0.0602, 0.6404, 0.8168], ["O", 0.989, 0.5021, 0.9633], ["O", 0.2864, 0.6314, 0.9639], ["Sc", 0.1728, 0.9805, 0.9335], ["O", 0.3338, 0.346, 0.6883], ["Ta", 0.3259, 0.5176, 0.9377], ["Ta", 0.2351, 0.4802, 0.8474], ["Ta", 0.3499, 0.0325, 0.7827], ["O", 0.8217, 0.6744, 0.6451], ["O", 0.8141, 0.5217, 0.8614], ["O", 0.9897, 0.6853, 0.6923], ["O", 0.1568, 0.0025, 0.6897], ["Sc", 0.6451, 0.6763, 0.6689], ["O", 0.2193, 0.5038, 0.8094], ["Sc", 0.661, 0.6463, 0.9339], ["O", 0.8676, 0.1523, 0.9585], ["O", 0.7127, 0.5045, 0.909], ["O", 0.626, 0.3584, 0.7428]]}, "structure_after_r2scan": {"lattice_angstrom": [[9.567, 5.524, 0.0], [-9.567, 5.524, 0.0], [0.0, 0.0, 46.403]], "sites_fractional": [["Ga", 0.9987, 0.5054, 0.6048], ["Ga", 0.1679, 0.8364, 0.6047], ["Ga", 0.0032, 0.0073, 0.6036], ["Ga", 0.1688, 0.3348, 0.6041], ["Ga", 0.331, 0.6661, 0.6041], ["Ga", 0.3327, 0.1673, 0.6064], ["Ga", 0.4966, 0.5024, 0.604], ["Ga", 0.664, 0.8356, 0.6046], ["Ga", 0.4969, 0.0004, 0.6042], ["Ga", 0.6674, 0.3363, 0.6042], ["Ga", 0.8313, 0.667, 0.6037], ["Ga", 0.8297, 0.1684, 0.6058], ["N", 0.1658, 0.6689, 0.5906], ["N", 0.3329, 0.0026, 0.5908], ["N", 0.1697, 0.1699, 0.59], ["N", 0.3313, 0.5016, 0.5897], ["N", 0.4978, 0.8335, 0.5908], ["N", 0.4992, 0.3353, 0.5919], ["N", 0.6659, 0.6702, 0.591], ["N", 0.8324, 0.0029, 0.5916], ["N", 0.6649, 0.1681, 0.5909], ["N", 0.8329, 0.5027, 0.5899], ["N", 0.9992, 0.836, 0.5913], ["N", 0.9983, 0.3353, 0.5928], ["Ga", 0.1666, 0.6671, 0.5488], ["Ga", 0.3333, 0.0006, 0.5489], ["Ga", 0.1679, 0.1673, 0.5485], ["Ga", 0.333, 0.5002, 0.5483], ["Ga", 0.4995, 0.8332, 0.5487], ["Ga", 0.4994, 0.3331, 0.5493], ["Ga", 0.6666, 0.6673, 0.5487], ["Ga", 0.8332, 0.0005, 0.549], ["Ga", 0.6665, 0.1668, 0.5489], ["Ga", 0.8334, 0.5004, 0.5484], ["Ga", 0.0002, 0.8336, 0.549], ["Ga", 0.9998, 0.3336, 0.5495], ["N", 0.0, 0.5, 0.5349], ["N", 0.1667, 0.8333, 0.5349], ["N", 0.0, 0.0, 0.5349], ["N", 0.1667, 0.3333, 0.5349], ["N", 0.3333, 0.6667, 0.5349], ["N", 0.3333, 0.1667, 0.5349], ["N", 0.5, 0.5, 0.5349], ["N", 0.6667, 0.8333, 0.5349], ["N", 0.5, 0.0, 0.5349], ["N", 0.6667, 0.3333, 0.5349], ["N", 0.8333, 0.6667, 0.5349], ["N", 0.8333, 0.1667, 0.5349], ["Ga", 0.0, 0.5, 0.4927], ["Ga", 0.1667, 0.8333, 0.4927], ["Ga", 0.0, 0.0, 0.4927], ["Ga", 0.1667, 0.3333, 0.4927], ["Ga", 0.3333, 0.6667, 0.4927], ["Ga", 0.3333, 0.1667, 0.4927], ["Ga", 0.5, 0.5, 0.4927], ["Ga", 0.6667, 0.8333, 0.4927], ["Ga", 0.5, 0.0, 0.4927], ["Ga", 0.6667, 0.3333, 0.4927], ["Ga", 0.8333, 0.6667, 0.4927], ["Ga", 0.8333, 0.1667, 0.4927], ["N", 0.1667, 0.6667, 0.4789], ["N", 0.3333, 1.0, 0.4789], ["N", 0.1667, 0.1667, 0.4789], ["N", 0.3333, 0.5, 0.4789], ["N", 0.5, 0.8333, 0.4789], ["N", 0.5, 0.3333, 0.4789], ["N", 0.6667, 0.6667, 0.4789], ["N", 0.8333, 1.0, 0.4789], ["N", 0.6667, 0.1667, 0.4789], ["N", 0.8333, 0.5, 0.4789], ["N", 0.0, 0.8333, 0.4789], ["N", 1.0, 0.3333, 0.4789], ["Ga", 0.1667, 0.6667, 0.4367], ["Ga", 0.3333, 1.0, 0.4367], ["Ga", 0.1667, 0.1667, 0.4367], ["Ga", 0.3333, 0.5, 0.4367], ["Ga", 0.5, 0.8333, 0.4367], ["Ga", 0.5, 0.3333, 0.4367], ["Ga", 0.6667, 0.6667, 0.4367], ["Ga", 0.8333, 1.0, 0.4367], ["Ga", 0.6667, 0.1667, 0.4367], ["Ga", 0.8333, 0.5, 0.4367], ["Ga", 0.0, 0.8333, 0.4367], ["Ga", 1.0, 0.3333, 0.4367], ["N", 0.0, 0.5, 0.4229], ["N", 0.1667, 0.8333, 0.4229], ["N", 0.0, 0.0, 0.4229], ["N", 0.1667, 0.3333, 0.4229], ["N", 0.3333, 0.6667, 0.4229], ["N", 0.3333, 0.1667, 0.4229], ["N", 0.5, 0.5, 0.4229], ["N", 0.6667, 0.8333, 0.4229], ["N", 0.5, 0.0, 0.4229], ["N", 0.6667, 0.3333, 0.4229], ["N", 0.8333, 0.6667, 0.4229], ["N", 0.8333, 0.1667, 0.4229], ["Ga", 0.0, 0.5, 0.3808], ["Ga", 0.1667, 0.8333, 0.3808], ["Ga", 0.0, 0.0, 0.3808], ["Ga", 0.1667, 0.3333, 0.3808], ["Ga", 0.3333, 0.6667, 0.3808], ["Ga", 0.3333, 0.1667, 0.3808], ["Ga", 0.5, 0.5, 0.3808], ["Ga", 0.6667, 0.8333, 0.3808], ["Ga", 0.5, 0.0, 0.3808], ["Ga", 0.6667, 0.3333, 0.3808], ["Ga", 0.8333, 0.6667, 0.3808], ["Ga", 0.8333, 0.1667, 0.3808], ["N", 0.1667, 0.6667, 0.367], ["N", 0.3333, 1.0, 0.367], ["N", 0.1667, 0.1667, 0.367], ["N", 0.3333, 0.5, 0.367], ["N", 0.5, 0.8333, 0.367], ["N", 0.5, 0.3333, 0.367], ["N", 0.6667, 0.6667, 0.367], ["N", 0.8333, 1.0, 0.367], ["N", 0.6667, 0.1667, 0.367], ["N", 0.8333, 0.5, 0.367], ["N", 0.0, 0.8333, 0.367], ["N", 1.0, 0.3333, 0.367], ["H", 0.3333, 1.0, 0.345], ["H", 0.1667, 0.1667, 0.345], ["H", 0.3333, 0.5, 0.345], ["H", 0.5, 0.8333, 0.345], ["H", 0.6667, 0.6667, 0.345], ["H", 0.6667, 0.1667, 0.345], ["H", 0.8333, 0.5, 0.345], ["H", 0.0, 0.8333, 0.345], ["H", 1.0, 0.3333, 0.345], ["Ga", 0.0005, 0.498, 0.0024], ["Ga", 0.168, 0.8319, 0.0013], ["Ga", 0.0027, 0.9985, 0.9971], ["Ga", 0.172, 0.334, 0.0011], ["Ga", 0.3287, 0.6623, 0.0022], ["Ga", 0.3351, 0.1624, 0.9995], ["Ga", 0.4978, 0.5022, 0.0011], ["Ga", 0.6694, 0.8302, 0.9965], ["Ga", 0.5082, 0.9993, 0.9986], ["Ga", 0.6618, 0.3272, 0.0027], ["Ga", 0.8299, 0.6595, 0.9992], ["Ga", 0.8404, 0.1648, 0.9979], ["N", 0.165, 0.666, 0.0157], ["N", 0.3404, 0.9989, 0.0135], ["N", 0.1692, 0.1636, 0.013], ["N", 0.3327, 0.499, 0.0158], ["N", 0.5024, 0.8305, 0.012], ["N", 0.496, 0.3327, 0.0138], ["N", 0.6676, 0.667, 0.0134], ["N", 0.8352, 0.9956, 0.0123], ["N", 0.6727, 0.1639, 0.0137], ["N", 0.8301, 0.495, 0.0147], ["N", 0.9973, 0.8302, 0.0127], ["N", 0.0029, 0.3306, 0.0137], ["Ga", 0.1664, 0.6669, 0.0568], ["Ga", 0.335, 0.0001, 0.0556], ["Ga", 0.1667, 0.1657, 0.0554], ["Ga", 0.3331, 0.4996, 0.0569], ["Ga", 0.5014, 0.8336, 0.055], ["Ga", 0.4987, 0.3333, 0.056], ["Ga", 0.6673, 0.6678, 0.0554], ["Ga", 0.8336, 0.999, 0.0546], ["Ga", 0.668, 0.1657, 0.0557], ["Ga", 0.8329, 0.5001, 0.0563], ["Ga", 0.9989, 0.8332, 0.0551], ["Ga", 0.9999, 0.3322, 0.0558], ["N", 0.0, 0.5, 0.0698], ["N", 0.1667, 0.8333, 0.0698], ["N", 0.0, 0.0, 0.0698], ["N", 0.1667, 0.3333, 0.0698], ["N", 0.3333, 0.6667, 0.0698], ["N", 0.3333, 0.1667, 0.0698], ["N", 0.5, 0.5, 0.0698], ["N", 0.6667, 0.8333, 0.0698], ["N", 0.5, 0.0, 0.0698], ["N", 0.6667, 0.3333, 0.0698], ["N", 0.8333, 0.6667, 0.0698], ["N", 0.8333, 0.1667, 0.0698], ["Ga", 0.0, 0.5, 0.1119], ["Ga", 0.1667, 0.8333, 0.1119], ["Ga", 0.0, 0.0, 0.1119], ["Ga", 0.1667, 0.3333, 0.1119], ["Ga", 0.3333, 0.6667, 0.1119], ["Ga", 0.3333, 0.1667, 0.1119], ["Ga", 0.5, 0.5, 0.1119], ["Ga", 0.6667, 0.8333, 0.1119], ["Ga", 0.5, 0.0, 0.1119], ["Ga", 0.6667, 0.3333, 0.1119], ["Ga", 0.8333, 0.6667, 0.1119], ["Ga", 0.8333, 0.1667, 0.1119], ["N", 0.1667, 0.6667, 0.1257], ["N", 0.3333, 1.0, 0.1257], ["N", 0.1667, 0.1667, 0.1257], ["N", 0.3333, 0.5, 0.1257], ["N", 0.5, 0.8333, 0.1257], ["N", 0.5, 0.3333, 0.1257], ["N", 0.6667, 0.6667, 0.1257], ["N", 0.8333, 1.0, 0.1257], ["N", 0.6667, 0.1667, 0.1257], ["N", 0.8333, 0.5, 0.1257], ["N", 0.0, 0.8333, 0.1257], ["N", 1.0, 0.3333, 0.1257], ["Ga", 0.1667, 0.6667, 0.1679], ["Ga", 0.3333, 1.0, 0.1679], ["Ga", 0.1667, 0.1667, 0.1679], ["Ga", 0.3333, 0.5, 0.1679], ["Ga", 0.5, 0.8333, 0.1679], ["Ga", 0.5, 0.3333, 0.1679], ["Ga", 0.6667, 0.6667, 0.1679], ["Ga", 0.8333, 1.0, 0.1679], ["Ga", 0.6667, 0.1667, 0.1679], ["Ga", 0.8333, 0.5, 0.1679], ["Ga", 0.0, 0.8333, 0.1679], ["Ga", 1.0, 0.3333, 0.1679], ["N", 0.0, 0.5, 0.1817], ["N", 0.1667, 0.8333, 0.1817], ["N", 0.0, 0.0, 0.1817], ["N", 0.1667, 0.3333, 0.1817], ["N", 0.3333, 0.6667, 0.1817], ["N", 0.3333, 0.1667, 0.1817], ["N", 0.5, 0.5, 0.1817], ["N", 0.6667, 0.8333, 0.1817], ["N", 0.5, 0.0, 0.1817], ["N", 0.6667, 0.3333, 0.1817], ["N", 0.8333, 0.6667, 0.1817], ["N", 0.8333, 0.1667, 0.1817], ["Ga", 0.0, 0.5, 0.2239], ["Ga", 0.1667, 0.8333, 0.2239], ["Ga", 0.0, 0.0, 0.2239], ["Ga", 0.1667, 0.3333, 0.2239], ["Ga", 0.3333, 0.6667, 0.2239], ["Ga", 0.3333, 0.1667, 0.2239], ["Ga", 0.5, 0.5, 0.2239], ["Ga", 0.6667, 0.8333, 0.2239], ["Ga", 0.5, 0.0, 0.2239], ["Ga", 0.6667, 0.3333, 0.2239], ["Ga", 0.8333, 0.6667, 0.2239], ["Ga", 0.8333, 0.1667, 0.2239], ["N", 0.1667, 0.6667, 0.2377], ["N", 0.3333, 1.0, 0.2377], ["N", 0.1667, 0.1667, 0.2377], ["N", 0.3333, 0.5, 0.2377], ["N", 0.5, 0.8333, 0.2377], ["N", 0.5, 0.3333, 0.2377], ["N", 0.6667, 0.6667, 0.2377], ["N", 0.8333, 1.0, 0.2377], ["N", 0.6667, 0.1667, 0.2377], ["N", 0.8333, 0.5, 0.2377], ["N", 0.0, 0.8333, 0.2377], ["N", 1.0, 0.3333, 0.2377], ["H", 0.3333, 1.0, 0.2597], ["H", 0.1667, 0.1667, 0.2597], ["H", 0.3333, 0.5, 0.2597], ["H", 0.5, 0.8333, 0.2597], ["H", 0.6667, 0.6667, 0.2597], ["H", 0.6667, 0.1667, 0.2597], ["H", 0.8333, 0.5, 0.2597], ["H", 0.0, 0.8333, 0.2597], ["H", 1.0, 0.3333, 0.2597], ["O", 0.695, 0.6767, 0.7367], ["Ta", 0.3852, 0.8248, 0.8897], ["O", 0.1125, 0.2459, 0.8568], ["O", 0.7976, 0.1484, 0.6459], ["Ta", 0.5025, 0.1494, 0.9359], ["O", 0.4356, 0.1948, 0.7031], ["O", 0.4796, 0.5343, 0.9626], ["Sc", 0.8825, 0.4447, 0.8278], ["O", 0.9897, 0.5347, 0.6443], ["O", 0.0294, 0.0269, 0.6432], ["O", 0.0672, 0.3643, 0.7479], ["O", 0.5178, 0.0634, 0.7685], ["Sc", 0.0022, 0.3356, 0.7071], ["O", 0.3507, 0.1306, 0.9595], ["Ta", 0.9152, 0.211, 0.8655], ["O", 0.4362, 0.4509, 0.7398], ["O", 0.5454, 0.0293, 0.6956], ["Sc", 0.1246, 0.665, 0.9383], ["O", 0.9987, 0.7935, 0.855], ["O", 0.7013, 0.3613, 0.6432], ["O", 0.2941, 0.852, 0.7987], ["O", 0.6784, 0.8323, 0.9555], ["Sc", 0.0538, 0.0877, 0.829], ["Ta", 0.6686, 0.3482, 0.8817], ["O", 0.7058, 0.4106, 0.8062], ["O", 0.4835, 0.6405, 0.6913], ["O", 0.2015, 0.3872, 0.9081], ["Sc", 0.369, 0.0285, 0.6761], ["O", 0.744, 0.9872, 0.7017], ["O", 0.6336, 0.8482, 0.7501], ["O", 0.1723, 0.5035, 0.6891], ["Sc", 0.7095, 0.0077, 0.9343], ["O", 0.778, 0.1946, 0.7467], ["O", 0.3695, 0.4187, 0.8484], ["O", 0.4818, 0.2678, 0.9074], ["O", 0.1718, 0.9875, 0.8133], ["Ta", 0.3326, 0.5085, 0.6698], ["O", 0.8169, 0.7668, 0.9048], ["O", 0.2925, 0.8759, 0.8588], ["O", 0.6537, 0.8457, 0.6457], ["O", 0.4963, 0.991, 0.644], ["Sc", 0.06, 0.1916, 0.933], ["O", 0.4657, 0.5351, 0.9102], ["O", 0.968, 0.8479, 0.7367], ["O", 0.1025, 0.6813, 0.7499], ["O", 0.1663, 0.8353, 0.6445], ["O", 0.8314, 0.8254, 0.6887], ["Sc", 0.3405, 0.3219, 0.89], ["Sc", 0.8065, 0.4494, 0.9425], ["O", 0.0423, 0.1924, 0.6919], ["Sc", 0.6169, 0.0117, 0.7346], ["O", 0.9552, 0.5477, 0.9108], ["O", 0.0876, 0.8023, 0.9088], ["Sc", 0.5216, 0.4016, 0.817], ["Ta", 0.6581, 0.002, 0.6664], ["O", 0.0321, 0.4154, 0.8544], ["O", 0.8659, 0.295, 0.7972], ["O", 0.5446, 0.5752, 0.7939], ["Ta", 0.8258, 0.4907, 0.669], ["Ta", 0.8089, 0.8724, 0.7282], ["O", 0.6647, 0.5006, 0.6883], ["Sc", 0.9958, 0.8468, 0.6643], ["Sc", 0.2128, 0.6462, 0.7814], ["O", 0.2929, 0.6744, 0.9149], ["Ta", 0.9098, 0.6799, 0.8908], ["O", 0.041, 0.0236, 0.9577], ["Sc", 0.1678, 0.6778, 0.669], ["Sc", 0.6803, 0.2732, 0.775], ["O", 0.556, 0.0241, 0.9582], ["Ta", 0.5232, 0.3757, 0.7157], ["Ta", 0.1737, 0.1712, 0.6707], ["O", 0.6876, 0.2376, 0.9142], ["O", 0.3703, 0.6638, 0.7599], ["O", 0.2626, 0.8373, 0.6988], ["O", 0.4225, 0.2192, 0.7942], ["O", 0.7693, 0.2639, 0.8596], ["O", 0.3318, 0.6607, 0.8613], ["O", 0.4905, 0.5356, 0.6425], ["O", 0.1662, 0.8301, 0.9622], ["O", 0.8557, 0.3822, 0.6942], ["Ta", 0.5215, 0.6311, 0.7583], ["O", 0.1979, 0.3321, 0.6431], ["O", 0.7875, 0.6122, 0.9606], ["Ta", 0.9456, 0.2171, 0.7705], ["O", 0.3791, 0.9762, 0.9137], ["O", 0.5316, 0.3121, 0.855], ["O", 0.2444, 0.9832, 0.7481], ["O", 0.1878, 0.1418, 0.9092], ["O", 0.8668, 0.0615, 0.8413], ["O", 0.3039, 0.641, 0.6436], ["Ta", 0.1505, 0.821, 0.8319], ["Ta", 0.1121, 0.813, 0.7254], ["O", 0.3239, 0.1526, 0.646], ["O", 0.9005, 0.0433, 0.7513], ["O", 0.1979, 0.346, 0.961], ["O", 0.0638, 0.1919, 0.7961], ["O", 0.632, 0.3017, 0.9634], ["O", 0.5701, 0.9024, 0.8969], ["O", 0.894, 0.1395, 0.9025], ["O", 0.0598, 0.6372, 0.816], ["O", 0.9852, 0.5038, 0.9633], ["O", 0.2813, 0.6264, 0.964], ["Sc", 0.1689, 0.9787, 0.9336], ["O", 0.3289, 0.3476, 0.6882], ["Ta", 0.3238, 0.5157, 0.9375], ["Ta", 0.2334, 0.4782, 0.8467], ["Ta", 0.3414, 0.0321, 0.7821], ["O", 0.8245, 0.6685, 0.6442], ["O", 0.8154, 0.5204, 0.861], ["O", 0.994, 0.6846, 0.691], ["O", 0.1542, 0.0044, 0.6895], ["Sc", 0.6553, 0.6736, 0.6689], ["O", 0.2243, 0.5079, 0.8088], ["Sc", 0.6593, 0.6464, 0.9336], ["O", 0.866, 0.1517, 0.9587], ["O", 0.7119, 0.5044, 0.9085], ["O", 0.6347, 0.3623, 0.7428]]}, "definitions": "The barrier for holes is the channel's valence edge less the insulator's, and that for electrons is the insulator's conduction edge less the channel's. By our own rule, the glass's valence edge passes over one filled level for every 20 anions, which in oxides usually puts it 0.2 to 0.7 eV under the highest, and with nitrogen can put it further. Its conduction edge passes over up to as many empty levels that are spread over fewer than ten atoms.", "run_times": ["r²SCAN and HSE06 on the channel's crystal (4 atoms): 11 s on 16 vCPUs (Intel Xeon).", "melt, quench and vibrations of the glass with PET-MAD, 6 runs (102 atoms): 1,487 to 1,581 s each on 4 vCPUs (AMD EPYC).", "r²SCAN relaxation of the glass in the DFT code, 6 runs (102 atoms): 207 to 460 s each on 16 vCPUs (AMD EPYC).", "levels of the glass in the DFT code, once with HSE06 and twice with dielectric-dependent PBE0, 6 runs (102 atoms): 228 to 411 s each on 16 vCPUs (AMD EPYC).", "melt and quench of the insulator on the channel with PET-MAD, 10 runs (285 atoms): 631 to 4,311 s each on 16 vCPUs (AMD EPYC, Intel Xeon).", "r²SCAN relaxation of the stack in the DFT code, 10 runs (375 atoms): 412 to 736 s each on 16 vCPUs (AMD EPYC, Intel Xeon)."]}